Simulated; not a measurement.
{"formula": "CoMo2S4", "space_group": "C2/c", "property": "band gap and magnetic moments under pressure", "method": {"name": "r²SCAN, from cells of slightly less and more volume with the shape and atoms relaxed, at 0 K", "program": "dft", "known_error": "In our tests of r²SCAN on nine mostly stiff crystals without moments, the gap's dE/d ln V was on average 1.0 eV from the measured one and its dE/dP 7 meV per GPa, though a soft crystal's error per GPa can be many times that, and those tests say nothing of a magnet's slopes."}, "notes": ["The remaining notes are on the crystal's structure and ground state.", "A measured crystal that otherwise matches it is reported with a distortion to a lower symmetry, which the calculated one lacks.", "r²SCAN's large moments can open a gap in a chalcogenide or pnictide of Fe, Co or Ni that is really a metal, as FeSe is, though a real gap may also be over twice as wide.", "r²SCAN can choose the wrong magnetic order, or give one to a crystal that really has none.", "r²SCAN puts the magnetic metals Cr, Fe and Co too low in energy beside many of their compounds, so this crystal's energy above the hull may be too high."], "caution": "Some of these results are doubtful; see the notes after them.", "values": {"gap_slope_with_pressure_meV_per_GPa": -10.6, "gap_slope_with_log_volume_eV": 1.06, "least_direct_gap_slope_with_log_volume_eV": 0.04, "log_moment_slope_with_log_volume": 0.83, "hydrostatic_bulk_modulus_GPa": 100}, "structure": {"cell": {"a": 11.877, "b": 6.583, "c": 12.806, "beta": 115.98}, "sites": [["Co", "8f", 0.2395, 0.1257, 0.2466], ["Mo", "8f", 0.0912, 0.1528, 0.9928], ["Mo", "8f", 0.0993, 0.4014, 0.494], ["S", "8f", 0.0189, 0.1279, 0.1363], ["S", "8f", 0.0408, 0.3809, 0.6497], ["S", "8f", 0.2334, 0.131, 0.884], ["S", "8f", 0.2467, 0.38, 0.3935]], "relaxed_in": "r²SCAN", "starting_structure": "a measured one from the Crystallography Open Database"}, "ground_state": {"method": "r²SCAN", "program": "dft", "energy_above_hull_meV_per_atom": 75, "band_gap_eV": 0.09, "magnetic_order": "antiferromagnetic"}, "notes_on_the_results": {"notes": ["With 1% less and more volume (steps of 0.01 in ln V), and the shape and atoms relaxed, in the same magnetic order, the pressure changes by +1.03 and −0.98 GPa, which is a bulk modulus of 100 GPa. Each 1% of volume changes a by 0.28%, b by 0.23% and c by 0.50%, and the angles too.", "The r²SCAN gap changes by −11 meV when squeezed and by +11 meV when stretched, so dE/d ln V is 1.06 eV and dE/dP is −10.6 meV per GPa.", "The least direct gap changes by 0 meV when squeezed and by +1 meV when stretched, so its dE/d ln V is 0.04 eV and its dE/dP is −0.4 meV per GPa.", "The integral of the spin density's size, which is 0.38 μB per atom, changes by −0.85% when squeezed and by +0.81% when stretched, so d ln m/d ln V is 0.83.", "A slope of under 1 eV in the volume is within the method's error, so even its sign is unsure.", "The remaining notes are on the crystal's structure and ground state.", "The crystal's relaxation began in space group Cc with 28 atoms in the primitive cell, and ended within 0.03 Å of the higher symmetry of space group C2/c."]}, "run_times": {"this_property": ["r²SCAN relaxation in a fixed cell, 7 runs (28 atoms, 108 k-points, spin-polarised): from 1.7 min (1 step) to 4.4 min (5 steps) on 16 vCPUs (AMD EPYC), summing to 24 min.", "r²SCAN single point with band energies, 3 runs (28 atoms, 108 k-points, bands at 80 k-points, spin-polarised): 1.9 to 2.2 min each on 16 vCPUs (AMD EPYC), summing to 6.2 min.", "Together these used 8.2 vCPU-hours."]}}